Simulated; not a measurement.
{"formula": "La6MoO12", "space_group": "R-3", "property": "point defect", "of": {"defect": "O vacancy", "site": ["O", "18f", 0.0403, 0.1754, 0.8939]}, "method": {"name": "r²SCAN supercell at one k-point, searched from several starting structures in PBEsol, corrected for its size, and set against HSE06's band edges", "program": "VASP 6.6.1, with our DFT code for the band edges and the permittivity, and pydefect 0.10.1 for the correction", "known_error": "Seven anion vacancies' levels were 0.6 eV from measured ones on average; formation energies were 0.5 eV off for Schottky and Frenkel pairs, nearly all in halides, and a like calculation of neutral oxygen vacancies was 0.8 eV off."}, "notes": ["In such a compound of Mo, HSE06's gap may be too wide as well as too narrow, and the levels' depths err with it. The edges' error also passes into the formation energies of charged states, and of those with a shallow or localised carrier.", "The remaining notes are on the crystal's structure and ground state.", "The gap in r²SCAN is typically 20 to 30% too narrow, by our tests."], "caution": "Some of these results are doubtful; see the notes after them.", "values": {"host_band_gap_eV": 3.72, "stable_charges": [2, 1, 0], "further_charges_may_be_stable": true, "transition_levels": [{"charges": "+2/+1", "above_valence_band_eV": 2.52, "below_conduction_band_eV": 1.2, "kind": "electron localised at the defect"}, {"charges": "+1/0", "above_valence_band_eV": null, "below_conduction_band_eV": null}], "formation_energy_with_fermi_level_at_valence_band_top_eV": {"+2": -4.39, "+1": -1.87, "0": null}, "formation_energy_with_fermi_level_in_mid_gap_eV": -0.67, "growth_for_these_energies": {"favours_the_defect": "most", "chemical_potentials_from_elements_at_0_K_eV": {"O": -2.94}, "in_equilibrium_with": ["the phases into which the crystal would decompose, in its place", "solid La₂MoO₆ from the Materials Project", "solid La₄Mo₂O₁₁ from the Materials Project"]}, "opposite_growth": {"chemical_potentials_from_elements_at_0_K_eV": {"O": -1.1}, "in_equilibrium_with": ["the phases into which the crystal would decompose, in its place", "O₂ gas at 1000 K and 1 bar"], "adds_to_formation_energy_eV": 1.84}, "unpaired_electrons": {"+2": 0, "+1": 1}, "capture_of_a_carrier": {"charge_before": 1, "captures": "hole", "zero_phonon_line_eV": 2.52, "relaxation_energy_eV": 0.82, "mean_phonon_energy_meV": 72, "huang_rhys_factor": 11.4, "classical_barrier_to_nonradiative_capture_eV": 0.89, "emission_peak_if_radiative_eV": 1.7, "emission_width_at_300_K_eV": 0.61}}, "structure": {"cell": {"a": 10.294, "c": 9.939}, "sites": [["La", "18f", 0.0482, 0.2566, 0.6486], ["Mo", "3a", 0, 0, 0], ["O", "18f", 0.0375, 0.2277, 0.4046], ["O", "18f", 0.0403, 0.1754, 0.8939]], "relaxed_in": "r²SCAN", "starting_structure": "a calculated one from the Alexandria database"}, "ground_state": {"method": "r²SCAN", "program": "our DFT code", "energy_above_hull_meV_per_atom": 8, "magnetic_order": "none"}, "notes_on_the_results": {"notes": ["Charges from +2 to 0 were calculated, in a supercell of 57 atoms whose images lie 9.9 Å apart. There, at one mean-value k-point, away from Γ, VASP relaxed six defect structures with PBEsol, and then, with r²SCAN, the best at each charge that the defect held. A relaxation stops, often at its first step in the second functional, once it is predicted to gain under 4 meV more in the first or 8 meV in the second, and that gain is counted. One that runs out of steps may have up to 50 meV left. The size correction (after Kumagai and Oba) uses a static permittivity of 22 to 36 by axis. Of two sites it is on the one that is lowest at a charge of +2, by 0.21 eV in PBEsol. Its other charges were started only there, and on another site its levels may differ.", "Aligned by the mean electrostatic potential, HSE06's valence-band top lies 0.66 eV below r²SCAN's, and its conduction-band bottom 0.29 eV above r²SCAN's, whose gap is 2.78 eV with the supercell's settings. Unless it is said below, a deep level stays put while those edges move, so its depth changes by that edge's shift.", "At the level (+2/+1) the electron is localised on a single Mo (one with 5 O neighbours). Its energy is taken from the orbital that it fills, in the distorted cell with that orbital empty, since r²SCAN would spread it out, and moves with the conduction-band bottom from r²SCAN to HSE06. The level (+1/0) isn't given: a further electron may well be held like the one before it, but this method can't show how deeply. It isn't known whether the defect can turn negative.", "At a charge of +2, its nearest Mo (at first 1.95 Å away) moves about 0.3 Å outwards. At a charge of +1 the defect has the localised electron. 71% of its orbital is on one Mo, with 13% in all on two O nearby. The Mo's 5 bonds to O, of 1.78 to 1.90 Å, lengthen by between 0.00 and 0.09 Å.", "These energies put the crystal 8 meV per atom above its competing phases of other formulas, which is within the functional's error, so it is taken as level with them, which narrows the chemical potentials' range or fixes them.", "At a charge of +1 the defect can capture a hole from the valence-band top, which frees 2.52 eV. The atoms then move, by 1.7 amu^½ Å in mass-weighted distance, and give 0.82 eV to phonons, so the emission peaks at 1.70 eV. Of that relaxation, 0.26 eV is the correction for the cell's size, mostly for the ions' polarisation beyond it. The motion and its forces are only those within the cell. By the forces that set off that motion, the phonons' mean energy is 72 meV, and so the Huang–Rhys factor is 11. That makes the band 0.57 eV wide at half its height in the cold, and 0.61 eV at 300 K. The two states' parabolas cross 0.89 eV up, which is the classical barrier to capture without light. Any error in HSE06's gap passes into these energies. Stiff modes rule the phonons' mean energy, so the Huang–Rhys factor is a lower bound. The hole is taken from its band's edge, though by this method it first traps itself in this crystal, by 0.69 eV, which would lower the zero-phonon line by as much. In our tests in GaN, this method's emission peaks were 0.15 to 0.9 eV too low.", "These further numbers aren't settled. By r²SCAN's own states, at +2, +1 and 0, without the trapped one, (+1/0) lies 0.09 eV below the conduction-band bottom.", "By this method an electron also traps itself in the perfect crystal, by 0.79 eV, so no more than the rest of its depth binds it to the defect.", "These numbers aren't settled, and are only for information. With the Fermi level at the valence-band top, the formation energy came out at 1.77 eV or less at a charge of 0. A bound isn't a run's energy, but that of the next charge with a weakly bound carrier added.", "O₂ is taken as no richer than at 1000 K and 1 bar, and all else is at 0 K. With the Fermi level less than 2.20 eV above the valence-band top its energy is below zero, so it would form until it had pushed the Fermi level back."]}, "run_times": {"this_property": ["Our DFT code, r²SCAN single point (19 atoms, 54 k-points): 9 s on 4 vCPUs (Intel Xeon 6975P-C).", "Our DFT code, HSE06 single point with band energies (19 atoms, 54 k-points, bands at 2 k-points): 2.5 min on 16 vCPUs (AMD EPYC).", "Our DFT code, r²SCAN single point with band energies (19 atoms, 81 k-points, bands at 4 k-points): 19 s on 4 vCPUs (Intel Xeon Platinum 8488C).", "Our DFT code, r²SCAN DFPT Γ-point phonons, permittivity and Born charges with their ground state (19 atoms, 54 k-points, further k-points of its own for the field's response): 2.0 min on 4 vCPUs (Intel Xeon 6975P-C).", "pydefect, finite-size charge corrections, 11 runs: 2 to 5 s each on 4 vCPUs, summing to 37 s.", "Its runs, timed or not, include those on the perfect crystal, and any on an element, but not those behind its hull of competing phases."]}}